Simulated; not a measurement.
{"property": "migration barrier of a dopant or an impurity", "host": "C", "host_structure": "diamond-cubic", "guest": "Co", "defect": "interstitial Co", "charge": 1, "unpaired_electrons": 2, "choice_of_charge": "A rough first look in r²SCAN tried the charges +3, +2, +1 and 0. This one was taken as the lowest of those over part of the gap. It needn't be the stable one at a given Fermi level.", "definition": "The highest point of the lowest path that was found on which the guest can travel without end in at least one direction, counted from the defect's lowest form (a form is a relaxed local minimum), at a fixed charge and spin. As for diffusion in equilibrium, the path needn't pass through that form, though a guest that starts there has to get out of it first. The guest may take a host atom's site while that atom stays beside it (within 3.3 Å for the lowest form, unless the path has a lower one, and about 4.7 Å on the way, or 0.3 Å more in the larger cell). It leaves out the energy to form the defect, and any trapping at others.", "method": "Plane-wave PAW DFT in our DFT code, on the host's r²SCAN lattice, with the supercell fixed and all atoms free. Forms were relaxed from many starts and joined by climbing-image elastic bands, in r²SCAN at 420 eV, in 128 sites with one mean-value k-point. The search then went on from its low forms and hops in 432 sites with the Γ point. In all it took 126 relaxations and 115 bands in r²SCAN. r²SCAN's barrier is from single points on the deciding structures, at 520 eV with one mean-value k-point. HSE06's adds to each of those the change from r²SCAN to HSE06 in the 128-site cell, where both relaxed the forms and the bands. HSE06 had no search of its own. The number of unpaired electrons was held, and a path on which it changes could be lower. A charged cell has a uniform background, and no correction, which would nearly cancel in a barrier. There is no zero-point, thermal, spin–orbit or added dispersion term.", "known_errors": "Against measured barriers of interstitials, r²SCAN missed 13 in covalent semiconductors, mostly silicon, by 0.11 eV on average (at worst 0.75 too low); 5 of H, Li and He in TiO₂, SnO₂ and In₂O₃ by 0.42 eV on average (at worst 1.15 too low); and 10 loosely measured ones, most in nitrides, by 0.43 eV on average (at worst 1.15 too low). HSE06 did about as well. None was of a halogen or in HfO₂, ZrO₂ or Al₂O₃, and a measured barrier can include trapping or be along a harder direction. The search can miss a lower form or path. A second one, with other random starts and twice the effort, moved 3 of 97 barriers by over 0.1 eV. VASP, on the same structures, came within 0.02 eV of 18 r²SCAN barriers of closed-shell defects in hosts with a gap, on average, and 0.11 at worst.", "migration_barrier_eV": {"r2SCAN": 0.8, "HSE06": 0.97}, "r2SCAN_barrier_is_for_travel": "in all three dimensions, to within about 0.05 eV", "directions": {"about": "These are r²SCAN's as relaxed, and those by extent count from form A. Directions and planes are in the conventional cell, and stand for their equivalents, which together may span more dimensions than one path does. All but the lowest had a lighter search, and so are upper bounds.", "r2SCAN_barriers_by_extent_of_travel_eV": {"in all three dimensions": 0.77}}, "path": {"about": "Structures and energies here are r²SCAN's as relaxed, before the final single points, and energies count from form A. A letter stands for all of a form's copies by symmetry, and a hop may be taken either way. Up to five of the lowest forms are listed, with those on the path. Other atoms than those named may lie well off their sites.", "forms": {"A": {"r2SCAN_energy_eV": 0.0, "is": "Co between the sites. Nearest to the guest are 10 C at 1.70 to 2.04 Å."}, "B": {"r2SCAN_energy_eV": 0.72, "is": "Co between the sites. Nearest to the guest are 6 C at 1.71 to 1.79 Å."}}, "hops": [{"hop": 1, "between": ["A", "A"], "largest_moves": "Co by 1.4 Å", "r2SCAN_energies_along_it_eV": [0.0, 0.77, 0.79, 0.8, 0.15, 0.0], "is_the_highest": true, "its_moments_or_occupations_change_on_the_way": true}], "a_sequence_of_hops_that_repeats": [1], "at_the_highest_saddle": "Nearest to the guest are 8 C at 1.60 to 2.08 Å."}, "other_spins_with_energies_over_this_lowest_form": [{"unpaired_electrons": 0, "is_a_closed_shell": true, "lowest_form_eV": {"r2SCAN_in_the_smaller_cell": 0.22}, "top_of_its_path_eV": {"r2SCAN_in_the_smaller_cell": 1.18}}], "r2SCAN_as_relaxed_by_sites_in_the_supercell_eV": {"128": 0.83, "432": 0.77, "128, for the larger cell's form and saddle": 0.83}, "structures": {"about": "The cells are the host's r²SCAN ones. The atoms are those within 4.5 Å of the guest, in Å from it, as r²SCAN relaxed them. The saddle needn't lie beside the lowest form.", "space_group": "Fd-3m (227)", "conventional_cell_ang": [[3.56, 0.0, 0.0], [0.0, 3.56, 0.0], [0.0, 0.0, 3.56]], "supercell_ang": [[0.0, 10.68, 10.68], [10.68, 0.0, 10.68], [10.68, 10.68, 0.0]], "lowest_form": ["Co 0.00 0.00 0.00", "C -1.15 -0.76 1.00", "C 1.08 1.19 0.66", "C 0.97 -0.91 -1.19", "C -0.94 1.08 -1.12", "C -0.17 0.01 1.82", "C 0.12 -1.81 -0.28", "C -1.92 0.13 -0.11", "C 1.92 0.16 -0.16", "C 0.03 2.00 -0.19", "C -0.01 0.10 -2.03", "C 0.86 -0.80 2.55", "C 0.91 -2.59 0.72", "C 2.70 -0.77 0.74", "C 1.76 -1.66 1.61", "C -0.93 1.03 2.57", "C -0.90 -2.59 -1.07", "C -2.70 -0.79 -1.04", "C -2.73 1.04 0.76", "C -0.89 2.80 0.74", "C -1.88 -1.75 1.69", "C -1.79 1.90 1.63", "C 2.72 1.02 -1.09", "C -0.91 -0.79 -2.86", "C -1.78 -1.67 -1.93", "C 1.81 1.94 1.65", "C 0.90 1.01 -2.86", "C 0.91 2.83 -1.09", "C 1.85 -1.71 -2.01", "C 1.79 1.90 -1.96", "C -1.81 1.92 -1.97", "C -0.91 -2.59 2.54", "C 2.67 1.00 2.52", "C -0.01 -3.46 1.62", "C -2.71 -2.59 0.74", "C -2.73 -0.79 2.56", "C -0.02 -1.70 3.43", "C 1.76 0.11 3.41", "C 0.88 2.80 2.52", "C 2.69 -2.58 -1.06", "C -1.82 0.11 3.44", "C -1.79 -3.46 -0.16", "C 1.80 -3.47 -0.17", "C -0.01 1.91 3.42", "C 3.57 0.12 1.63", "C 3.57 -1.67 -0.16", "C 0.90 -2.58 -2.86", "C -3.60 0.12 1.64", "C -3.59 -1.68 -0.15", "C 2.70 2.82 0.73", "C 0.00 -3.47 -1.96", "C 2.70 -0.78 -2.87", "C -2.69 2.80 -1.05", "C 0.00 3.69 1.63", "C -2.69 1.00 -2.84", "C 3.58 1.91 -0.17", "C -3.58 0.11 -1.94", "C -3.59 1.91 -0.15", "C 3.58 0.11 -1.97", "C -0.90 2.80 -2.85", "C -1.79 3.68 -0.16", "C 0.00 -1.68 -3.74", "C 1.79 3.70 -0.17", "C -1.79 0.11 -3.73", "C 1.79 0.11 -3.74", "C 0.00 3.69 -1.96", "C 0.00 1.90 -3.73", "C 2.66 -2.55 2.51", "C -0.91 -0.78 4.31", "C -0.90 -4.35 0.73"], "highest_saddle": ["Co 0.00 0.00 0.00", "C -0.53 -0.53 1.41", "C -1.60 0.59 -0.08", "C 0.59 -1.60 -0.08", "C -0.56 1.46 -0.93", "C 1.46 -0.56 -0.93", "C 0.42 0.42 -1.86", "C 1.30 1.30 0.92", "C 0.40 0.40 2.00", "C 0.39 2.25 0.03", "C 2.25 0.39 0.03", "C -2.31 -0.45 -0.88", "C -0.45 -2.31 -0.88", "C -1.36 -1.36 -1.75", "C -0.48 -0.48 -2.67", "C -1.43 -1.43 1.95", "C -2.32 1.34 0.94", "C 1.34 -2.32 0.94", "C -0.49 1.33 2.78", "C 1.33 -0.49 2.78", "C -1.38 2.20 1.83", "C 2.20 -1.38 1.83", "C -1.41 2.26 -1.81", "C 2.26 -1.41 -1.81", "C 1.31 1.31 -2.66", "C -0.49 3.10 0.94", "C 3.10 -0.49 0.94", "C -2.26 -2.26 0.94", "C -3.15 -1.36 0.05", "C -1.36 -3.15 0.05", "C 1.30 3.10 -0.86", "C 3.10 1.30 -0.86", "C 2.19 2.19 -1.74", "C 2.19 2.19 1.83", "C -2.31 -0.48 2.78", "C -0.48 -2.31 2.78", "C -3.19 0.42 -1.78", "C 0.42 -3.19 -1.78", "C -3.17 0.41 1.84", "C 0.41 -3.17 1.84", "C -2.28 1.31 -2.66", "C 1.31 -2.28 -2.66", "C -1.38 0.42 -3.54", "C 0.42 -1.38 -3.54", "C -3.20 2.23 0.04", "C 2.23 -3.20 0.04", "C -1.39 0.42 3.64", "C 0.42 -1.39 3.64", "C -2.29 3.11 -0.86", "C 3.11 -2.29 -0.86", "C -0.49 3.11 -2.66", "C 3.11 -0.49 -2.66", "C -2.26 -2.26 -2.63", "C -4.05 -0.48 0.94", "C -0.48 -4.05 0.94", "C 0.41 2.20 -3.54", "C 2.20 0.41 -3.54", "C -1.38 3.99 0.04", "C 3.99 -1.38 0.04", "C 0.40 2.21 3.63", "C 2.21 0.40 3.63", "C 1.29 3.08 2.72", "C 3.08 1.29 2.72", "C -4.06 1.31 -0.86", "C 1.31 -4.06 -0.86", "C 0.41 3.98 -1.75", "C 3.98 0.41 -1.75", "C 0.41 3.98 1.83", "C 3.98 0.41 1.83", "C 3.08 3.08 0.93"]}, "warnings_in_any_run_including_those_set_aside": {"cutoff_below_recommended": "The cutoff of 420 eV is below the recommended 500 eV.", "changed_orbitals": "An atom's p, d or f electrons moved to other orbitals or atoms between two SCF runs.", "changed_spin": "The magnetic moment of an atom or the cell changed by 0.4 Bohr magnetons between two SCF runs.", "neb_electronic_states": "The barrier may be based on energies from two different electronic states.", "neb_end_point": "The first end point is at least 0.010 eV higher than another geometry on the same side of the energy maximum, so the barrier from this end point is underestimated.", "barrier_in_doubt": "The path is highest at an end point, so it has no barrier, to the accuracy of force_tolerance.", "lost_moment": "An atom or the cell lost its initial magnetic moment."}, "run_times": ["a first look at one charge, with several r²SCAN relaxations side by side, in our DFT code (129 atoms): 169 s on 16 vCPUs (AMD EPYC).", "a stretch of the search, which is many r²SCAN relaxations and elastic bands, in our DFT code, 6 runs (129 to 433 atoms): 712 to 7,807 s each on 16 vCPUs (AMD EPYC).", "r²SCAN single point, in our DFT code, 6 runs (129 atoms): 9 to 16 s each on 16 vCPUs (AMD EPYC).", "r²SCAN single point, at the higher cutoff and on the finer mesh, in our DFT code, 3 runs (433 atoms): 143 to 156 s each on 16 vCPUs (AMD EPYC).", "relaxations in r²SCAN and then in HSE06, in our DFT code (129 atoms): 177 s on 16 vCPUs (AMD EPYC).", "elastic bands in r²SCAN and then in HSE06, with their ends' relaxations, in our DFT code, 2 runs (129 atoms): 1,609 to 2,083 s each on 16 vCPUs (AMD EPYC).", "HSE06 single point, in our DFT code (129 atoms): 84 s on 16 vCPUs (AMD EPYC)."]}